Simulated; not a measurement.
{"formula": "C4H6N2O", "space_group": "Fdd2", "property": "Bader charges", "method": {"name": "r²SCAN+rVV10, with Bader's analysis of the density", "program": "our DFT code", "known_error": "In our tests on over 100 crystals, our DFT code's and VASP's mean charges of an element differed by 0.01 e in the median, and by about 0.3 e at most, in perchlorates, where our DFT code's match a calculation with all the electrons."}, "notes": ["Sites are numbered by element in the order of the structure's list, and are given only where an element's atoms differ by 0.05 e or more.", "A Bader charge is not an oxidation state: in a salt it's usually smaller, and in an alloy it also counts how the atoms share the space.", "Our own script averages the atoms' charges, and gives any maximum of the density on a bond between two like atoms of a non-metal or metalloid to those atoms.", "The remaining notes are on the crystal's structure and ground state.", "In a crystal of molecules, the gap in r²SCAN+rVV10 was typically 35 to 45% narrower than by G₀W₀ in our tests."], "values": {"mean_charges_e": {"C": 0.43, "H": 0.23, "O": -1.29, "N": -0.9}, "charges_of_unlike_sites_e": {"C1": 1.31, "C2": 0.46, "C3": 0.0, "C4": -0.04, "H1": 0.05, "H2": 0.04, "H3": 0.55, "H4": 0.05, "H5": 0.57, "H6": 0.09}, "mean_basin_volumes_Å3": {"C": 9.6, "H": 5.2, "O": 17.5, "N": 13.3}}, "structure": {"cell": {"a": 11.741, "b": 16.549, "c": 9.431}, "sites": [["C", "16b", -0.0017, 0.1847, 0], ["C", "16b", 0.0412, 0.1854, 0.5501], ["C", "16b", 0.0818, 0.1005, 0.5535], ["C", "16b", 0.0801, 0.2517, 0.4744], ["H", "16b", 0.0486, 0.0669, 0.4625], ["H", "16b", 0.0537, 0.0701, 0.6501], ["H", "16b", 0.1184, 0.3279, 0.1636], ["H", "16b", 0.0756, 0.3474, 0.7976], ["H", "16b", 0.1048, 0.4336, 0.3894], ["H", "16b", 0.0962, 0.0043, 0.1564], ["O", "16b", 0.0025, 0.1114, 0.9573], ["N", "16b", 0.0525, 0.2927, 0.1224], ["N", "16b", 0.0791, 0.2151, 0.0882]], "relaxed_in": "r²SCAN+rVV10", "starting_structure": "a measured one from the Crystallography Open Database"}, "ground_state": {"method": "r²SCAN+rVV10", "program": "our DFT code", "energy_above_hull_meV_per_atom": 198, "magnetic_order": "none"}, "notes_on_the_results": {"notes": ["The remaining notes are on the crystal's structure and ground state.", "Its volume ends 7% smaller than in the measured structure from which it began. The calculation leaves out thermal and zero-point expansion.", "Another structure of this formula, in space group C2/c, made of separate C₄H₆ON₂ molecules whose atoms are bonded differently, lies 5 meV per atom below the crystal."]}, "run_times": {"this_property": ["Our DFT code, r²SCAN+rVV10 single point with Bader charges (52 atoms, 96 k-points): 29 s on 16 vCPUs (AMD EPYC)."]}}